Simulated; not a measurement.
{"formula": "Ag2ScAlO4", "space_group": "P-3m1", "property": "refractive index and optical absorption", "method": {"name": "r²SCAN by independent particles, moved to HSE06's gap, without excitons, local fields, phonons or spin–orbit coupling", "program": "dft", "known_error": "In our tests on 54 crystals with direct gaps over 1.2 eV, it missed the refractive index measured below the gap by 3% on average, while Abbe numbers were about a quarter too high, and absorption near the edge was often only half the measured."}, "notes": ["The onsets share the error of HSE06's gap. In our tests on 80 compounds of Cu or Ag, HSE06 missed the measured gap by 0.35 eV on average, and was usually too narrow.", "The remaining notes are on the crystal's structure and ground state.", "r²SCAN puts Cu's and Ag's filled d levels too high, so such a compound's gap is typically 0.8 to 1.5 eV too narrow, and can close."], "structure": {"cell": {"a": 3.038, "c": 12.392}, "sites": [["Ag", "2d", "1/3", "2/3", 0.2564], ["Sc", "1a", 0, 0, 0], ["Al", "1b", 0, 0, 0.5], ["O", "2d", "1/3", "2/3", 0.0883], ["O", "2d", "1/3", "2/3", 0.4262]], "relaxed_in": "r²SCAN", "starting_structure": "a calculated one from the Open Quantum Materials Database"}, "values": {"refractive_index_at_long_wavelengths": 2.2, "electronic_permittivity": 4.82, "refractive_index_at_589_nm": 2.28, "refractive_index_at_589_nm_by_polarisation": {"across c": 2.31, "along c": 2.21}, "birefringence_at_long_wavelengths": 0.075, "birefringence_at_589_nm": 0.1, "abbe_number": 19, "onset_of_direct_absorption_at_1_per_μm_eV": 4.41, "onset_above_band_gap_eV": 1.45, "onset_of_direct_absorption_at_10_per_μm_eV": 4.45, "direct_absorption_at_589_nm_per_μm": 0, "efficiency_of_an_ideal_solar_cell_0.5_μm_thick_by_direct_absorption_percent": 0.0}, "ground_state": {"method": "r²SCAN", "program": "dft", "energy_above_hull_meV_per_atom": 67, "magnetic_order": "none"}, "notes_on_the_results": {"notes": ["Every transition is moved up by 1.11 eV, which makes the least direct gap 3.91 eV, as in HSE06. The band gap in HSE06 is 2.96 eV, and without phonons nothing is absorbed between the two.", "The transition across r²SCAN's least direct gap, at Γ, is forbidden or nearly so: its Kane energy 2|p|²/m is under 0.01 eV. The first transition at that point whose mean Kane energy is 1 eV or more lies 0.87 eV higher.", "Direct absorption that is under 1 per μm, but can still matter in a thick piece, begins at the least direct gap of 3.91 eV.", "The polarisations' onsets lie close together: their spread, from where one reaches 1 per μm to where all do, is 0.03 eV.", "Up to 11 eV, the mean ε₂, smoothed by 0.1 eV, has peaks of 8.4 at 5.7 eV and 5.4 at 6.9 eV.", "Sunlight (AM1.5G) offers 2.1 mA/cm² above the band gap of 2.96 eV, of which a film 500 nm thick on a mirror, with no reflection at its front, absorbs 0.0 by direct transitions. With only the radiative loss of a perfect absorber with that gap, a film's efficiency would be 0.0%. With so indirect a gap a real film also absorbs with a phonon's help, as silicon does, and could be far more efficient."]}, "run_times": {"this_property": ["HSE06 single point with band energies (8 atoms, 128 k-points, bands at 3 k-points): 14 s on 16 vCPUs (AMD EPYC).", "r²SCAN single point with independent-particle optics (8 atoms, 225 k-points, 66 bands, k·p interpolation between the k-points): 24 s on 4 vCPUs (AMD EPYC).", "r²SCAN single point with independent-particle optics (8 atoms, 225 k-points, 1 k-point for the optics, 18 empty bands): 7 s on 4 vCPUs (AMD EPYC).", "Together these used 5.8 vCPU-minutes."]}}